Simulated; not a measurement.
{"formula": "K3(SeO4)F", "space_group": "I4/mcm", "property": "point defect", "of": {"defect": "F vacancy"}, "method": {"name": "r²SCAN supercell at one k-point, searched from several starting structures in PBEsol, corrected for its size, and set against HSE06's band edges", "program": "VASP 6.6.1, with our DFT code for the band edges and the permittivity, and pydefect 0.10.1 for the correction", "known_error": "Seven anion vacancies' levels were 0.6 eV from measured ones on average; formation energies were 0.5 eV off for Schottky and Frenkel pairs, nearly all in halides, and a like calculation of neutral oxygen vacancies was 0.8 eV off."}, "notes": ["Charges from +1 to −1 were calculated, in a supercell of 72 atoms whose images lie 10.3 Å apart. There, at one mean-value k-point, away from Γ, VASP relaxed five defect structures with PBEsol, and then, with r²SCAN, the best at each charge that the defect held. A relaxation stops, often at its first step in the second functional, once it is predicted to gain under 4 meV more in the first or 8 meV in the second, and that gain is counted. One that runs out of steps may have up to 50 meV left. The size correction (after Kumagai and Oba) uses a static permittivity of 6.5 to 8.8 by axis.", "The remaining notes are on the crystal's structure and ground state.", "The gap in r²SCAN is typically 20 to 30% too narrow, by our tests."], "caution": "Some of these results are doubtful; see the notes after them.", "values": {"host_band_gap_eV": 6.21, "stable_charges": [1, 0], "further_charges_may_be_stable": true, "transition_levels": [{"charges": "+1/0", "above_valence_band_eV": null, "below_conduction_band_eV": null}], "formation_energy_with_fermi_level_at_valence_band_top_eV": {"+1": -3.94, "0": null}, "formation_energy_with_fermi_level_in_mid_gap_eV": -0.84, "growth_for_these_energies": {"favours_the_defect": "most", "chemical_potentials_from_elements_at_0_K_eV": {"F": -4.53}, "in_equilibrium_with": ["solid KF from the Materials Project", "solid K₆(SeO₅)(SeO₄) from the Materials Project", "solid K₂SeO₃ (structure by analogy)"]}, "opposite_growth": {"chemical_potentials_from_elements_at_0_K_eV": {"F": -2.81}, "in_equilibrium_with": ["O₂ gas at 1000 K and 1 bar", "solid KF from the Materials Project", "solid K₂Se₂O₅ from the Materials Project"], "adds_to_formation_energy_eV": 1.72}, "unpaired_electrons": {"+1": 0, "0": 1}}, "structure": {"cell": {"a": 7.282, "c": 11.429}, "sites": [["K", "4a", 0, 0, 0.25], ["K", "8h", 0.1875, 0.6875, 0], ["Se", "4b", 0, 0.5, 0.25], ["O", "16l", 0.1286, 0.6286, 0.3356], ["F", "4c", 0, 0, 0]], "relaxed_in": "r²SCAN", "starting_structure": "a calculated one from the Materials Project"}, "ground_state": {"method": "r²SCAN", "program": "our DFT code", "energy_above_hull_meV_per_atom": 0, "magnetic_order": "none"}, "notes_on_the_results": {"notes": ["Aligned by the mean electrostatic potential, HSE06's valence-band top lies 0.85 eV below r²SCAN's, and its conduction-band bottom 0.42 eV above r²SCAN's, whose gap is 4.94 eV with the supercell's settings. Unless it is said below, a deep level stays put while those edges move, so its depth changes by that edge's shift.", "It isn't known whether the defect can turn negative.", "At a charge of +1, its 6 nearest K (at first 2.65 to 2.86 Å away) move about 0.2 Å outwards. At a charge of 0 the defect has the localised electron. 29% of its orbital is on one O, with 38% in all on two more O and 22% on one Se nearby. The first O's bond to Se, of 1.66 Å, lengthens by 0.18 Å, and its 5 bonds to K, of 2.68 to 3.25 Å, change by between −0.36 and +0.15 Å. The O moves 0.36 Å relative to those neighbours.", "The following capture's numbers are only for information, and aren't settled, since the energy of one of its two charges isn't. At a charge of 0 the defect can capture a hole from the valence-band top, which frees 4.34 eV. The atoms then move, by 3.6 amu^½ Å in mass-weighted distance, and give 2.39 eV to phonons, so the emission peaks at 1.94 eV. Of that relaxation, 0.43 eV is the correction for the cell's size, mostly for the ions' polarisation beyond it. The motion and its forces are only those within the cell. By the forces that set off that motion, the phonons' mean energy is 55 meV, and so the Huang–Rhys factor is 43. That makes the band 0.86 eV wide at half its height in the cold, and 0.96 eV at 300 K. The two states' parabolas cross 0.39 eV up, which is the classical barrier to capture without light. Any error in HSE06's gap passes into these energies.", "At a charge of 0 the electron is loosely trapped. In our tests such ones came out up to 1.1 eV deeper than in HSE06, so that charge's energy and levels aren't settled.", "These numbers aren't settled, and are only for information. With the Fermi level at the valence-band top, the formation energy came out at 0.40 eV at a charge of 0. A localised carrier's energy is from an orbital of the distorted cell without it, and moves with its band edge from r²SCAN to HSE06. Counted from the valence-band top, the runs put the level (+1/0) at 4.34 eV.", "F₂ and O₂ are taken as no richer than at 1000 K and 1 bar, and all else is at 0 K. With the Fermi level less than 3.94 eV above the valence-band top its energy is below zero, so it would form until it had pushed the Fermi level back.", "HSE06 often makes so wide a gap too narrow, by a few tenths of an eV or, in the widest, by over 2 eV, so levels may lie further from one edge or both than is given, and one just inside the true gap may be missed. The edges' error also passes into the formation energies of charged states, and of those with a shallow or localised carrier."]}, "run_times": {"this_property": ["Our DFT code, r²SCAN single point (18 atoms, 32 k-points): 11 s on 4 vCPUs (Intel Xeon).", "Our DFT code, HSE06 single point (18 atoms, 16 k-points): 21 s on 16 vCPUs (Intel Xeon).", "Our DFT code, r²SCAN single point with band energies (18 atoms, 75 k-points, bands at 4 k-points): 14 s on 4 vCPUs (Intel Xeon).", "Our DFT code, r²SCAN DFPT Γ-point phonons, permittivity and Born charges with their ground state (18 atoms, 32 k-points, further k-points of its own for the field's response): 17 s on 16 vCPUs (AMD EPYC).", "pydefect, finite-size charge corrections, 10 runs: 2 to 4 s each on 4 vCPUs, summing to 27 s.", "Its runs, timed or not, include those on the perfect crystal, and any on an element, but not those behind its hull of competing phases."]}}